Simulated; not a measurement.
{"material": "amorphous W₆₄B₃₆", "nominal_atomic_percent": {"B": 36.0, "W": 64.0}, "how_its_cells_were_made": "The learned potential PET-MAD-S 1.6 cooled 6 melts of about 100 atoms (starting temperature 4500 K) at 120 K/ps, with its pressure corrected to DFT's, to 45% of their starting temperature, and then to 300 K in a few ps. VASP, in r²SCAN at one k-point, without spin, then relaxed each glass's atoms and volume at 0 K. So fast a quench leaves more disorder than a real glass has, and the composition may really crystallise or unmix.", "cell": "Number 6 of 6. One cell's values scatter about the glass's.", "atoms_in_the_cell": {"B": 36, "W": 64}, "structure": {"method": "A learned potential's quench, relaxed in r²SCAN by VASP.", "cubic_cell_side_angstrom": 10.776, "positions_angstrom": {"B": [[6.5, 0.49, 3.18], [5.48, 8.87, 6.7], [6.8, 3.61, 0.21], [1.06, 5.57, 9.85], [2.3, 1.35, 8.63], [10.25, 3.84, 1.28], [6.37, 0.58, 10.34], [7.73, 7.45, 4.39], [6.82, 5.03, 6.69], [0.06, 3.83, 10.42], [7.92, 1.69, 2.49], [4.32, 2.74, 3.11], [6.13, 7.73, 1.5], [9.97, 8.11, 0.53], [8.74, 2.76, 8.47], [10.74, 7.37, 2.01], [3.88, 9.28, 2.66], [3.67, 6.3, 6.0], [0.27, 10.07, 4.73], [3.25, 4.07, 2.73], [7.89, 10.56, 9.76], [3.87, 9.49, 9.65], [0.74, 3.07, 2.32], [6.13, 3.54, 6.03], [1.76, 1.11, 10.32], [5.37, 5.66, 9.28], [8.64, 6.39, 9.15], [4.2, 6.74, 4.3], [1.41, 0.71, 7.34], [8.49, 9.1, 3.65], [6.86, 1.87, 5.92], [1.56, 6.75, 2.42], [2.75, 4.64, 5.88], [0.23, 6.64, 6.52], [3.79, 2.34, 8.14], [9.99, 8.03, 6.74]], "W": [[10.72, 1.76, 8.84], [9.81, 5.83, 0.21], [10.6, 5.32, 3.0], [8.59, 8.75, 8.39], [8.27, 5.23, 4.38], [7.97, 10.49, 1.56], [7.69, 8.38, 10.72], [8.05, 4.13, 1.93], [10.3, 4.54, 8.33], [6.02, 9.89, 8.66], [1.88, 2.92, 7.0], [7.78, 9.0, 5.94], [10.73, 4.64, 5.61], [8.29, 0.67, 7.52], [8.48, 0.51, 4.45], [2.83, 2.19, 1.41], [6.51, 2.75, 3.92], [1.76, 8.95, 3.4], [3.83, 7.8, 7.88], [4.06, 0.94, 9.98], [1.63, 8.44, 6.4], [10.08, 10.13, 10.21], [5.94, 6.88, 5.69], [4.14, 0.52, 3.35], [1.75, 4.77, 1.25], [3.77, 10.62, 7.4], [5.89, 1.84, 1.35], [6.55, 7.14, 8.23], [1.72, 9.91, 8.99], [1.97, 5.75, 7.66], [1.98, 3.25, 4.19], [10.31, 9.62, 2.28], [3.9, 8.75, 5.0], [4.97, 4.36, 1.6], [8.39, 3.31, 6.36], [10.65, 1.66, 5.77], [2.13, 3.37, 9.65], [5.8, 0.05, 5.54], [8.69, 6.27, 6.82], [10.72, 1.64, 0.78], [8.5, 7.27, 2.24], [6.87, 5.88, 0.24], [5.21, 9.86, 0.95], [4.29, 2.26, 5.8], [4.47, 4.63, 4.47], [0.94, 0.93, 3.17], [8.18, 1.91, 10.4], [1.9, 6.4, 4.62], [2.44, 10.17, 1.01], [10.12, 7.77, 4.57], [3.34, 5.71, 10.07], [6.2, 6.1, 3.06], [9.65, 2.83, 3.58], [6.04, 1.95, 7.97], [10.48, 10.12, 6.99], [4.9, 3.52, 9.9], [2.3, 0.39, 5.29], [6.16, 8.96, 3.4], [1.44, 7.74, 0.35], [7.33, 4.42, 8.85], [4.64, 4.68, 7.39], [4.91, 7.69, 10.37], [3.77, 7.19, 2.13], [0.03, 7.47, 8.78]]}}, "density": {"method": "The volume that VASP's r²SCAN gave after the learned potential's quench.", "known_error": "Against 31 measured amorphous metals it was 3% high on average, and its root-mean-square error in a change was 9%.", "g_per_cm3": 16.1}, "resistivity": {"method": "Calculated by the Kubo–Greenwood formula, in r²SCAN without spin, by our plane-wave PAW DFT code, at 500 eV on a shifted 3×3×3 mesh. The formula's delta function is broadened to a half-width of 0.1 eV at 1/e of its height. The conductivity is averaged over the axes. The structure is VASP's relaxed one, with no thermal motion, so the temperature enters only by the Fermi function. Spin–orbit coupling, localisation beyond the cell, and a real sample's impurities, voids and surfaces are left out.", "known_error": "It narrowly missed our bar on 93 measured amorphous metals with under 40% of Mn, Fe and Co. It was about 10% low on average, and the root-mean-square error of the logarithm was 26% (32% among films), against 53% for one constant. By a split made afterwards, the 71 that are based on transition metals give 21% against 28%, with 83% of clearly different pairs in the right order, where our bar is 85%. All ten that measure over 300 µΩ cm came out at 0.4 to 0.7 of that. Only one of the 93 held nitrogen, and none was a boride or phosphide of an early transition metal.", "cautions": ["Some of these results are doubtful; see the notes after them."], "at_300_k_microohm_cm": 160.0, "at_other_broadenings_microohm_cm": {"0.05 eV": 181.0, "0.2 eV": 154.0, "0.4 eV": 146.0}, "notes_on_the_results": {"cautions": ["In this cell, the program found no broadening at which the conductivity is level at 300 K.", "Among the checked alloys that were calculated at 100 to 200 µΩ cm, one constant did as well as this method (22%), so a small difference from another such alloy may not be real."]}}, "density_of_states": {"method": "Our sums over the same levels, in r²SCAN without spin, by our plane-wave PAW DFT code, each broadened by exp(−x²/s²) with s = 0.15 eV, and counting both spins.", "known_error": "It wasn't checked against measurements. A measured Sommerfeld coefficient is larger than the bare one, by the electrons' coupling to vibrations and spins.", "at_the_fermi_level_per_ev_and_atom": 0.41}, "run_times": ["r²SCAN ground state and Kubo–Greenwood sums in our DFT code (100 atoms): 127 s on 16 vCPUs (AMD EPYC)."]}